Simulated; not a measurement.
{"material": "amorphous SiO₂/largely crystalline HfO₂ with an oxide layer of 50% Al and 50% Lu", "family": "dipole layers between amorphous silica and largely crystalline hafnia", "design": {"dopant": "Al", "codopant": "Lu", "share": 50}, "added_cations_1e14_per_cm2": {"Al": 3.63, "Lu": 3.63}, "method": "Learned potentials made this structure. NEP89 quenched the two films, and PET-MAD relaxed them, and then, with every mass set to 25 u, melted the middle of the stack at 5000 K, held it at 3200 K for 4.5 ps, cooled it to 1400 K in 9 ps and then to 100 K, and relaxed it. r²SCAN at 500 eV (PAW, Γ point, dipole correction) then relaxed it for up to 12 steps, towards 0.12 eV/Å. Atoms tagged 0 stayed where the potentials put them, and those tagged 2 moved as one body. The undoped stacks' and crystalline oxides' values were calculated beforehand in the DFT code, with the same PAW files. A threshold shift is the vacuum step of a blank, which is the same stack with a layer of HfO₂, less this stack's.", "check_against_measurements": "This method missed its check: for six elements, differences between mean shifts were 0.32 V off, where 0.25 was allowed and predicting no change gives 0.44. That supports a large change's direction, and not its size. The other quantities are unchecked. Measured with Al alone, in other stacks: +40 mV for each 10¹⁴/cm² (Suarez-Segovia et al., IEEE Electron Device Letters), and +0.12 V for 0.56 nm of its oxide (Zheng et al., IEEE Transactions on Electron Devices, 2022). No measured shift was compared for Lu.", "limits": "There is no silicon channel, gate metal or fixed charge, and the layer was put at the interface by hand. The potentials have no explicit long-range electrostatics. PET-MAD's energies favour large dipoles more than r²SCAN's do, so it probably exaggerates differences between layers. The slab's free faces can set its gap. The melt's height is fixed by an assumed volume for each oxide, which the added thickness mostly repeats.", "note": "This is one small glass. Its step scatters from glass to glass by 0.6 to 1.2 V, depending on the layer, so only the mean of many is a prediction. A state's shares are as the DFT code divides it among the atoms, and another division would give other shares.", "zero_of_the_shifts": "The blank only adds HfO₂ to HfO₂, which should shift nothing, yet its vacuum step lies 0.26 ± 0.05 V from that of the stack with no layer, for an unknown cause. So the zero of these shifts is unsure by about that much, and those from the blank were mostly more negative than the measured ones. This layer's mean shift is negative from the blank and positive from the stack with no layer, so the calculation doesn't show which way it moves a threshold.", "threshold_shift_of_all_cells_V": {"mean": -0.135, "standard_error": 0.084, "cells": 128, "mean_from_the_stack_with_no_layer": 0.13}, "r2SCAN": {"vacuum_step_hafnia_less_silica_eV": -1.824, "slab_gap_eV": 3.935, "highest_filled_state_shares": {"O": 0.95, "Si": 0.0, "Hf": 0.04, "Lu": 0.01, "Al": 0.0}, "lowest_empty_state_shares": {"O": 0.39, "Si": 0.0, "Hf": 0.61, "Lu": 0.0, "Al": 0.0}, "threshold_shift_V": 0.18, "largest_force_left_eV_per_angstrom": 0.592, "dopants": {"Al": {"effective_coordination_number": 4.26, "oxygen_bond_angstrom": 1.81, "share_of_its_oxygens_on_Si": 0.33, "share_of_its_oxygens_on_Hf": 0.6}, "Lu": {"effective_coordination_number": 4.44, "oxygen_bond_angstrom": 2.178, "share_of_its_oxygens_on_Si": 0.53, "share_of_its_oxygens_on_Hf": 0.35}}, "Si_O_Si_bridges": 42, "oxygens_on_one_Si": 12, "O_O_bonds": 0}, "structure_from_the_learned_potentials": {"cell_angstrom": [10.5, 10.5, 29.0], "elements": "O Si Si O O Si Si O O Si O O Si O O O O O Si O O O O O O O O O Si O O Si O O O Si Si O O O Si O O O Si O O Si O O Si Si Si O Si O O O O Si O O Si Si Si O Si Si O O O O O O Hf O Hf Hf O O O O Hf Hf O Hf O O O O O O Hf Hf O O Hf Hf O O Hf O O Hf Hf O O O O Hf Hf O O Hf O O Hf O O O O O Hf O O Hf O Hf O Hf O O O O Hf O O O Hf O O O O Hf Lu O Lu O Al O O O O Al Al O Lu O Al O O O O Lu", "tags": "01110100000101101000111101010101000000001111011110100011100101011101100111221122212122111222121122112212222111121121112212121211122222121122112111111111111111111111", "positions_angstrom": [[0.079, 10.281, 7.825], [8.336, 4.852, 14.128], [7.2, 5.258, 11.319], [0.859, 3.534, 9.986], [1.404, 2.57, 7.622], [6.474, 2.886, 9.341], [5.028, 10.358, 7.19], [2.867, 2.865, 5.512], [10.083, 4.404, 7.845], [9.795, 4.608, 6.234], [2.537, 8.238, 8.594], [6.87, 5.362, 14.618], [1.362, 2.436, 6.0], [6.857, 8.076, 13.246], [3.201, 0.684, 10.225], [9.0, 10.304, 5.666], [7.518, 6.86, 10.951], [5.268, 10.115, 8.769], [1.043, 3.939, 8.421], [8.203, 4.44, 5.883], [8.107, 9.458, 9.26], [5.671, 5.32, 11.828], [0.449, 2.33, 12.639], [0.446, 8.866, 10.19], [4.459, 1.349, 6.886], [8.852, 9.01, 11.852], [0.972, 0.906, 5.61], [4.435, 7.647, 10.978], [0.024, 10.211, 6.188], [0.864, 4.782, 12.261], [4.045, 9.175, 6.657], [3.895, 1.961, 10.918], [6.815, 3.069, 7.666], [0.403, 8.743, 5.667], [2.076, 5.134, 8.027], [9.358, 0.05, 8.878], [3.682, 5.298, 8.249], [0.218, 3.483, 5.473], [10.279, 6.094, 5.784], [7.656, 1.917, 5.547], [4.399, 6.078, 11.187], [1.326, 7.198, 13.072], [8.22, 4.811, 12.473], [2.808, 2.989, 11.556], [0.621, 7.326, 6.407], [4.076, 5.354, 9.774], [4.0, 4.099, 15.715], [6.721, 10.284, 9.646], [6.376, 9.465, 11.053], [2.228, 7.192, 6.196], [6.631, 8.552, 14.797], [4.264, 2.882, 6.358], [7.805, 0.562, 6.412], [8.265, 0.832, 7.957], [10.188, 9.765, 11.321], [6.952, 1.382, 9.9], [7.224, 4.157, 10.074], [6.435, 10.212, 6.407], [4.238, 3.925, 7.615], [1.672, 6.125, 11.914], [4.31, 6.599, 7.495], [1.399, 6.571, 10.372], [3.308, 7.849, 7.205], [1.196, 3.296, 11.602], [1.136, 7.748, 9.282], [9.828, 0.556, 10.34], [7.058, 3.302, 6.095], [7.411, 8.288, 11.741], [3.201, 5.737, 12.203], [5.545, 3.432, 5.478], [0.199, 7.421, 7.991], [8.712, 3.37, 14.67], [9.389, 0.371, 15.969], [9.627, 7.342, 19.836], [4.148, 3.821, 22.001], [0.266, 3.824, 23.476], [8.625, 0.389, 17.896], [5.572, 8.905, 19.444], [5.563, 5.576, 21.518], [3.034, 5.571, 21.713], [2.708, 0.32, 23.524], [0.534, 8.548, 15.056], [6.812, 2.07, 23.101], [0.311, 5.471, 19.254], [8.285, 5.571, 21.713], [6.812, 9.07, 23.102], [7.228, 1.681, 18.473], [1.645, 7.357, 19.101], [9.165, 5.554, 18.0], [7.957, 7.32, 23.525], [5.517, 3.824, 23.473], [5.561, 2.074, 21.516], [5.586, 5.259, 16.07], [1.563, 9.069, 23.103], [7.23, 9.37, 18.315], [9.674, 3.784, 19.863], [1.562, 5.57, 23.104], [4.149, 7.321, 22.002], [6.036, 10.066, 14.752], [1.363, 5.557, 17.342], [1.562, 2.07, 23.101], [0.267, 0.324, 23.475], [3.409, 10.348, 16.013], [9.4, 3.821, 22.001], [9.399, 7.323, 22.002], [0.266, 7.326, 23.477], [0.312, 2.075, 21.518], [4.25, 9.01, 17.912], [6.867, 4.04, 19.566], [8.118, 7.405, 18.254], [5.485, 5.646, 19.399], [3.035, 9.07, 21.713], [4.002, 5.534, 17.891], [2.556, 3.742, 17.043], [7.958, 0.32, 23.524], [1.611, 3.842, 19.144], [5.545, 2.346, 19.405], [6.495, 6.34, 17.645], [2.707, 7.318, 23.526], [3.034, 2.073, 21.712], [9.655, 2.248, 17.826], [8.284, 9.072, 21.713], [3.286, 0.481, 17.96], [2.708, 3.82, 23.527], [4.271, 2.203, 17.852], [9.398, 0.322, 22.0], [4.657, 0.358, 19.749], [8.176, 3.696, 18.113], [9.659, 0.265, 19.689], [4.148, 0.322, 22.0], [5.516, 0.325, 23.474], [0.313, 5.576, 21.519], [8.284, 2.072, 21.711], [5.516, 7.324, 23.477], [0.478, 8.968, 19.423], [0.313, 9.074, 21.517], [4.665, 1.209, 12.207], [2.746, 7.444, 16.21], [6.813, 5.57, 23.103], [5.563, 9.074, 21.518], [4.359, 7.315, 19.919], [6.913, 7.306, 19.831], [7.958, 3.82, 23.526], [0.582, 2.12, 19.257], [10.398, 2.292, 14.675], [4.94, 2.774, 9.92], [4.348, 0.577, 14.21], [8.004, 8.371, 15.697], [1.484, 8.896, 13.601], [9.777, 8.866, 17.683], [6.678, 3.842, 16.876], [3.172, 9.506, 13.373], [4.392, 3.904, 19.955], [2.685, 6.717, 17.797], [9.621, 9.127, 15.823], [9.491, 5.854, 14.664], [0.934, 6.083, 15.127], [1.778, 1.849, 17.515], [4.014, 8.631, 16.176], [5.387, 7.701, 15.496], [1.244, 3.754, 15.489], [1.738, 0.056, 19.268], [0.616, 10.008, 12.578], [4.04, 9.636, 11.332]]}, "structure_after_r2SCAN": {"cell_angstrom": [10.5, 10.5, 29.0], "elements": "O Si Si O O Si Si O O Si O O Si O O O O O Si O O O O O O O O O Si O O Si O O O Si Si O O O Si O O O Si O O Si O O Si Si Si O Si O O O O Si O O Si Si Si O Si Si O O O O O O Hf O Hf Hf O O O O Hf Hf O Hf O O O O O O Hf Hf O O Hf Hf O O Hf O O Hf Hf O O O O Hf Hf O O Hf O O Hf O O O O O Hf O O Hf O Hf O Hf O O O O Hf O O O Hf O O O O Hf Lu O Lu O Al O O O O Al Al O Lu O Al O O O O Lu", "tags": "01110100000101101000111101010101000000001111011110100011100101011101100111221122212122111222121122112212222111121121112212121211122222121122112111111111111111111111", "positions_angstrom": [[0.079, 10.281, 7.825], [8.202, 5.199, 13.945], [7.269, 5.357, 11.192], [0.87, 3.566, 9.996], [1.404, 2.57, 7.622], [6.474, 2.958, 9.316], [5.028, 10.358, 7.19], [2.867, 2.865, 5.512], [10.083, 4.404, 7.845], [9.795, 4.608, 6.234], [2.537, 8.238, 8.594], [6.683, 5.66, 14.204], [1.362, 2.436, 6.0], [6.758, 8.319, 13.046], [3.251, 0.75, 10.222], [9.0, 10.304, 5.666], [7.67, 6.969, 10.912], [5.268, 10.115, 8.769], [1.043, 3.939, 8.421], [8.203, 4.44, 5.883], [8.116, 9.474, 9.264], [5.743, 5.478, 11.676], [0.314, 2.539, 12.686], [0.363, 8.887, 10.123], [4.459, 1.349, 6.886], [8.93, 9.175, 11.894], [0.972, 0.906, 5.61], [4.465, 7.764, 10.829], [0.024, 10.211, 6.188], [0.917, 4.936, 12.215], [4.045, 9.175, 6.657], [3.888, 2.063, 10.879], [6.815, 3.069, 7.666], [0.403, 8.743, 5.667], [2.076, 5.134, 8.027], [9.358, 0.05, 8.878], [3.682, 5.298, 8.249], [0.218, 3.483, 5.473], [10.279, 6.094, 5.784], [7.656, 1.917, 5.547], [4.437, 6.204, 11.099], [1.376, 7.418, 12.872], [8.219, 4.774, 12.356], [2.772, 3.013, 11.613], [0.621, 7.326, 6.407], [4.044, 5.373, 9.774], [3.75, 4.248, 15.06], [6.734, 10.364, 9.577], [6.43, 9.584, 10.993], [2.228, 7.192, 6.196], [6.378, 8.72, 14.546], [4.264, 2.882, 6.358], [7.805, 0.562, 6.412], [8.265, 0.832, 7.957], [10.27, 9.877, 11.268], [6.937, 1.454, 9.867], [7.252, 4.257, 9.961], [6.435, 10.212, 6.407], [4.238, 3.925, 7.615], [1.758, 6.244, 11.846], [4.31, 6.599, 7.495], [1.452, 6.608, 10.308], [3.308, 7.849, 7.205], [1.163, 3.406, 11.629], [1.13, 7.785, 9.256], [9.841, 0.642, 10.296], [7.058, 3.302, 6.095], [7.507, 8.435, 11.629], [3.289, 5.887, 12.189], [5.545, 3.432, 5.478], [0.199, 7.421, 7.991], [8.52, 3.935, 14.957], [9.024, 0.683, 15.338], [9.407, 7.737, 19.154], [3.886, 4.248, 21.277], [0.004, 4.251, 22.752], [8.332, 0.764, 17.29], [5.287, 9.328, 18.717], [5.302, 6.003, 20.794], [2.772, 5.998, 20.989], [2.446, 0.747, 22.8], [0.262, 8.815, 14.667], [6.55, 2.497, 22.378], [0.122, 5.879, 18.6], [8.023, 5.999, 20.99], [6.551, 9.497, 22.378], [6.991, 2.086, 17.768], [1.498, 7.946, 18.474], [9.07, 5.971, 17.272], [7.695, 7.747, 22.801], [5.255, 4.251, 22.75], [5.299, 2.501, 20.792], [5.227, 5.54, 15.472], [1.301, 9.496, 22.379], [6.97, 9.781, 17.694], [9.425, 4.198, 19.121], [1.301, 5.997, 22.38], [3.888, 7.749, 21.279], [5.646, 10.199, 14.723], [1.344, 6.064, 16.916], [1.301, 2.498, 22.378], [0.005, 0.751, 22.751], [2.998, 10.886, 15.44], [9.138, 4.248, 21.278], [9.137, 7.75, 21.278], [0.004, 7.753, 22.754], [0.05, 2.502, 20.794], [3.985, 9.414, 17.164], [6.708, 4.439, 18.864], [7.928, 7.779, 17.585], [5.352, 6.028, 18.691], [2.773, 9.497, 20.99], [3.883, 6.002, 17.138], [2.395, 4.151, 16.552], [7.696, 0.747, 22.8], [1.391, 4.193, 18.558], [5.342, 2.818, 18.636], [6.505, 6.456, 16.984], [2.446, 7.745, 22.802], [2.772, 2.5, 20.988], [9.397, 2.63, 17.098], [8.023, 9.499, 20.99], [2.959, 0.855, 17.374], [2.447, 4.247, 22.803], [3.94, 2.558, 17.184], [9.136, 0.749, 21.276], [4.399, 0.765, 19.047], [7.925, 4.158, 17.214], [9.365, 0.726, 19.054], [3.886, 0.749, 21.277], [5.254, 0.752, 22.75], [0.052, 6.003, 20.795], [8.023, 2.499, 20.988], [5.254, 7.752, 22.753], [0.239, 9.403, 18.764], [0.051, 9.502, 20.794], [4.728, 1.378, 12.149], [2.523, 7.933, 15.559], [6.551, 5.997, 22.379], [5.301, 9.501, 20.795], [4.085, 7.698, 19.15], [6.628, 7.721, 19.1], [7.697, 4.247, 22.802], [0.274, 2.538, 18.593], [10.236, 2.625, 14.76], [4.944, 2.883, 9.919], [4.376, 1.313, 14.165], [7.76, 8.594, 15.42], [1.55, 9.08, 13.511], [9.539, 9.323, 17.1], [6.088, 4.007, 16.4], [3.295, 9.583, 13.415], [4.161, 4.349, 19.204], [2.651, 7.339, 17.234], [9.338, 9.462, 15.283], [9.264, 6.335, 14.233], [0.702, 6.484, 14.798], [1.438, 2.254, 16.795], [3.826, 9.115, 15.287], [5.138, 7.801, 15.064], [1.003, 4.285, 15.15], [1.421, 0.555, 18.669], [0.852, 10.182, 12.365], [4.135, 9.733, 11.378]]}, "run_times": ["melt and quench of 2 cells with the learned potential PET-MAD, 64 runs (164 atoms): 1,995 to 9,779 s each on 4 vCPUs (AMD EPYC, Intel Xeon).", "r²SCAN relaxation, 128 runs (164 atoms): 112 to 1,323 s each on 16 vCPUs (AMD EPYC, Intel Xeon).", "HSE06 single point, 4 runs (164 atoms): 465 to 847 s each on 16 vCPUs (AMD EPYC, Intel Xeon)."]}